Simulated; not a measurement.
{"formula": "C6H4CuN6O2", "space_group": "P2_1/m", "property": "phonon spectrum", "method": {"name": "harmonic phonons by finite displacements in r²SCAN+rVV10", "program": "The DFT code for the forces and phonopy 4.13 for the interpolation, with our own scripts for the force constants and sums", "known_error": "In our tests of r²SCAN on magnetic insulators, mostly with a U, the highest optical frequency at Γ, without any longitudinal shift, was typically 1% from the measured one and at worst 35% (17 crystals), and the entropy, which lacks the spins' part, up to 22% too low (4)."}, "notes": ["The force constants are from frozen waves at 8 distinct wavevectors, on a superlattice that is at least 11 Å across.", "Its magnetic state has less symmetry than its space group, as has any distortion that comes with it, which can split modes, and where it makes two kinds of one named point, the softer is listed.", "The LO–TO splitting is from Born charges and ε∞ found by perturbation theory with PBEsol+U, on the crystal as relaxed in PBEsol+U, with a U of 7 eV on Cu, so the longitudinal modes and the highest frequency are less sure than the rest.", "The sums over the modes are given whether or not the crystal survives to each temperature, and leave out anharmonicity, thermal expansion and the spins' part.", "An instability between the calculated wavevectors could be missed, as could a weak one to a uniform strain.", "The Debye temperature is that of a Debye spectrum with the same mean frequency, and can lie far from the usual one, which rests on the sound waves.", "The dispersion's lines are in the reciprocal axes of the conventional cell, and run from Γ up to the wave that doubles the primitive cell. A point with * is interpolated, which is least sure for the lowest branches, and can make a real mode imaginary. At ζ = 0 the longitudinal modes have their shift for that direction. The moments make some equivalent directions unlike. Each line is only one of those, and its indices don't say which. Only the lowest and the highest modes are listed, and … stands for the rest.", "Wavevectors q are in the reciprocal axes of the conventional cell.", "The remaining notes are on the crystal's structure and ground state.", "Without a U, the gap in r²SCAN+rVV10 of a compound with moments on an open d shell can be several times too narrow.", "r²SCAN+rVV10 can choose the wrong magnetic order, or give one to a crystal that really has none."], "caution": "Some of these results are doubtful; see the notes after them.", "structure": {"cell": {"a": 5.594, "b": 6.753, "c": 11.638, "beta": 97.75}, "sites": [["Cu", "2e", 0.1129, 0.25, 0.2595], ["C", "2e", 0.5936, 0.25, 0.2067], ["C", "2e", 0.6599, 0.25, 0.3345], ["C", "4f", 0.0477, 0.6475, 0.166], ["C", "4f", 0.1791, 0.6474, 0.3618], ["O", "2e", 0.4934, 0.25, 0.3952], ["O", "2e", 0.8848, 0.25, 0.3736], ["N", "2e", 0.365, 0.25, 0.1567], ["N", "2e", 0.3704, 0.25, 0.0427], ["N", "2e", 0.5969, 0.25, 0.0244], ["N", "2e", 0.7415, 0.25, 0.1263], ["N", "4f", 0.1132, 0.547, 0.2635], ["H", "4f", -0.0079, 0.5647, 0.0876], ["H", "4f", 0.2329, 0.5641, 0.4403]], "relaxed_in": "r²SCAN+rVV10", "starting_structure": "a measured one from the Crystallography Open Database"}, "values": {"has_imaginary_modes": null, "highest_frequency_cm-1": 3244, "optical_frequencies_at_gamma_cm-1": [34, 40, 59, 67, 72, 77, 101, 108, 109, 126, 128, 132, 134, 134, 141, 158, 167, 194, 196, 196, 201, 211, 213, 231, 233, 270, 273, 303, 304, 313, 313, 340, 340, 368, 370, 480, 481, 496, 496, 556, 556, 677, 677, 686, 686, 705, 713, 741, 742, 763, 764, 806, 809, 820, 820, 827, 828, 897, 902, 974, 976, 989, 996, 1034, 1036, 1061, 1061, 1071, 1072, 1078, 1080, 1104, 1112, 1121, 1121, 1137, 1139, 1150, 1151, 1219, 1220, 1224, 1244, 1273, 1273, 1341, 1346, 1346, 1349, 1436, 1437, 1442, 1443, 1489, 1491, 1497, 1500, 1564, 1564, 1611, 1618, 1633, 1636, 3223, 3225, 3231, 3232, 3234, 3235, 3241, 3244], "frequencies_at_zone_boundary_cm-1": {"q = (0, 0, 1/2)": [16, 21, 22, 23, 53, 59, 62, 75, 76, 107, 111, 114, 126, 128, 132, 132, 134, 140, 164, 165, 193, 195, 198, 198, 211, 215, 231, 234, 270, 273, 303, 304, 313, 313, 340, 340, 365, 372, 480, 481, 496, 497, 556, 556, 676, 677, 686, 687, 707, 711, 741, 742, 762, 764, 803, 813, 820, 820, 829, 832, 895, 904, 973, 978, 988, 996, 1034, 1036, 1060, 1062, 1071, 1072, 1079, 1079, 1106, 1110, 1121, 1121, 1137, 1139, 1150, 1151, 1220, 1221, 1231, 1235, 1274, 1276, 1342, 1346, 1350, 1350, 1440, 1442, 1443, 1443, 1491, 1492, 1497, 1500, 1564, 1564, 1614, 1618, 1634, 1635, 3223, 3225, 3231, 3232, 3234, 3235, 3241, 3244], "q = (0, 1/2, 1/2)": [30, 30, 57, 57, 62, 62, 76, 76, 89, 89, 104, 104, 112, 112, 130, 130, 167, 167, 187, 187, 191, 191, 213, 213, 229, 229, 230, 230, 260, 260, 272, 272, 313, 313, 344, 344, 369, 369, 482, 482, 488, 488, 556, 556, 682, 682, 690, 690, 710, 710, 741, 741, 763, 764, 806, 806, 820, 820, 828, 828, 899, 899, 976, 976, 992, 992, 1035, 1035, 1063, 1063, 1070, 1070, 1078, 1078, 1104, 1105, 1120, 1120, 1141, 1141, 1150, 1150, 1220, 1220, 1227, 1227, 1272, 1272, 1344, 1344, 1350, 1350, 1437, 1437, 1442, 1442, 1489, 1489, 1498, 1498, 1567, 1567, 1614, 1614, 1634, 1634, 3224, 3224, 3232, 3232, 3233, 3233, 3243, 3243], "q = (1/2, 0, 0)": [33, 43, 61, 63, 65, 72, 72, 83, 85, 98, 101, 108, 110, 116, 138, 147, 160, 162, 187, 194, 196, 201, 203, 211, 215, 216, 244, 244, 255, 256, 267, 269, 312, 312, 342, 342, 368, 370, 486, 487, 503, 505, 565, 565, 676, 676, 686, 687, 706, 711, 741, 742, 764, 764, 806, 812, 820, 820, 826, 826, 901, 903, 974, 977, 992, 992, 1034, 1035, 1058, 1061, 1072, 1072, 1078, 1080, 1105, 1108, 1121, 1122, 1137, 1139, 1151, 1152, 1221, 1222, 1225, 1231, 1272, 1273, 1341, 1346, 1349, 1349, 1436, 1438, 1447, 1447, 1491, 1492, 1497, 1500, 1564, 1564, 1629, 1634, 1641, 1645, 3224, 3224, 3231, 3233, 3233, 3235, 3241, 3244], "q = (0, 1/2, 0)": [34, 34, 47, 47, 60, 60, 76, 76, 87, 87, 103, 103, 112, 112, 133, 133, 167, 167, 187, 187, 192, 192, 213, 213, 228, 228, 231, 231, 261, 261, 272, 272, 313, 313, 343, 343, 369, 369, 482, 482, 488, 488, 556, 556, 683, 683, 690, 690, 710, 710, 741, 741, 764, 764, 806, 806, 820, 820, 827, 827, 899, 899, 976, 976, 992, 992, 1035, 1035, 1063, 1063, 1070, 1070, 1078, 1078, 1104, 1104, 1120, 1120, 1141, 1141, 1150, 1150, 1220, 1220, 1230, 1230, 1272, 1272, 1344, 1344, 1349, 1349, 1435, 1435, 1442, 1442, 1489, 1489, 1498, 1498, 1567, 1567, 1614, 1615, 1634, 1634, 3224, 3224, 3232, 3232, 3233, 3233, 3243, 3243], "q = (1/2, 0, 1/2)": [35, 40, 45, 61, 70, 71, 72, 81, 88, 90, 100, 108, 115, 119, 138, 147, 160, 163, 189, 193, 197, 201, 205, 208, 215, 216, 243, 245, 255, 256, 267, 268, 312, 312, 342, 343, 368, 370, 485, 487, 503, 505, 565, 565, 676, 676, 686, 686, 706, 712, 741, 742, 763, 764, 806, 813, 820, 820, 826, 826, 899, 905, 973, 978, 992, 993, 1034, 1035, 1058, 1061, 1072, 1072, 1078, 1080, 1104, 1109, 1121, 1122, 1137, 1139, 1151, 1152, 1220, 1222, 1226, 1231, 1273, 1273, 1341, 1346, 1346, 1351, 1437, 1437, 1447, 1447, 1490, 1494, 1497, 1500, 1564, 1564, 1630, 1633, 1642, 1645, 3224, 3224, 3231, 3233, 3233, 3235, 3241, 3244], "q = (1/2, 1/2, 1/2)": [48, 48, 61, 61, 76, 76, 91, 91, 97, 97, 117, 117, 126, 126, 135, 135, 168, 168, 178, 178, 207, 207, 210, 210, 221, 221, 246, 246, 258, 258, 269, 269, 288, 288, 345, 345, 371, 371, 488, 488, 492, 492, 565, 565, 683, 683, 689, 689, 710, 710, 742, 742, 765, 765, 807, 807, 820, 820, 825, 825, 900, 900, 977, 977, 993, 993, 1034, 1035, 1062, 1063, 1070, 1070, 1077, 1077, 1104, 1104, 1122, 1122, 1138, 1138, 1151, 1151, 1221, 1221, 1227, 1227, 1271, 1271, 1343, 1343, 1348, 1348, 1435, 1435, 1445, 1445, 1491, 1491, 1498, 1499, 1566, 1566, 1629, 1629, 1634, 1634, 3224, 3224, 3232, 3232, 3233, 3233, 3242, 3242], "q = (1/2, 1/2, 0)": [49, 49, 60, 60, 79, 79, 96, 96, 102, 102, 115, 115, 119, 119, 134, 134, 168, 168, 178, 178, 208, 208, 209, 209, 221, 221, 246, 246, 258, 258, 269, 269, 288, 288, 345, 345, 371, 371, 488, 488, 492, 492, 565, 565, 683, 683, 689, 689, 710, 710, 742, 742, 765, 765, 807, 807, 820, 820, 825, 825, 900, 900, 977, 977, 993, 993, 1034, 1035, 1062, 1063, 1070, 1070, 1077, 1077, 1104, 1104, 1122, 1122, 1138, 1138, 1151, 1151, 1221, 1221, 1227, 1227, 1271, 1271, 1343, 1343, 1348, 1348, 1435, 1435, 1445, 1445, 1491, 1491, 1498, 1499, 1566, 1566, 1629, 1629, 1635, 1635, 3224, 3224, 3232, 3232, 3233, 3233, 3242, 3242]}, "dispersion_cm-1": {"(ζ, 0, 0)": {"ζ = 0": [0, 0, 0, 34, 40, 59, 67, 72, 77, 101, 108, 121, 126, 128, 132, 134, 134, "…", 3232, 3234, 3235, 3241, 3244], "ζ = 1/4*": [20, 36, 37, 53, 63, 72, 74, 83, 90, 98, 98, 102, 111, 123, 137, "…", 3232, 3234, 3235, 3241, 3244], "ζ = 1/2": [33, 43, 61, 63, 65, 72, 72, 83, 85, 98, 101, 108, 110, 116, 138, "…", 3233, 3233, 3235, 3241, 3243]}, "(0, ζ, 0)": {"ζ = 0": [0, 0, 0, 34, 40, 59, 67, 73, 77, 101, 108, 109, 128, 128, 132, 134, 141, "…", 3232, 3234, 3235, 3241, 3244], "ζ = 1/4*": [16, 21, 40, 56, 61, 69, 80, 86, 89, 91, 95, 102, 102, 112, 141, 143, "…", 3232, 3233, 3234, 3242, 3243], "ζ = 1/2": [34, 34, 47, 47, 60, 60, 76, 76, 87, 87, 103, 103, 112, 112, 133, 133, 167, 167, 187, 187, 192, 192, 213, 213, "…", 1634, 1634, 3224, 3224, 3232, 3232, 3233, 3233, 3243, 3243]}, "(0, 0, ζ)": {"ζ = 0": [0, 0, 0, 34, 40, 59, 67, 72, 77, 101, 108, 119, 126, 128, 132, 134, 134, "…", 3232, 3234, 3235, 3241, 3244], "ζ = 1/4*": [9, 11, 26, 31, 36, 60, 70, 74, 74, 104, 107, 118, 126, 128, 132, "…", 3232, 3234, 3235, 3241, 3244], "ζ = 1/2": [16, 21, 22, 23, 53, 59, 62, 75, 76, 107, 111, 114, 126, 128, 132, "…", 3232, 3234, 3235, 3241, 3244]}}, "density_of_states": {"bin_width_cm-1": 200, "percent_of_modes": [19, 14, 5, 9, 11, 14, 9, 9, 4, 0, 0, 0, 0, 0, 0, 0, 7]}, "mean_frequency_cm-1": 925, "mean_frequency_by_element_cm-1": {"Cu": 204, "C": 891, "O": 497, "N": 720, "H": 1677}, "debye_temperature_of_the_mean_frequency_K": 1774, "widest_gap_cm-1": 1577, "branch_groups": [{"branches": 34, "range_cm-1": [0, 319], "kinetic_energy_percent": {"N": 35, "C": 28, "O": 17, "Cu": 16}}, {"branches": 2, "range_cm-1": [340, 352], "kinetic_energy_percent": {"O": 51, "Cu": 24, "N": 18}}, {"branches": 2, "range_cm-1": [365, 372], "kinetic_energy_percent": {"C": 62, "H": 37}}, {"branches": 4, "range_cm-1": [480, 505], "kinetic_energy_percent": {"N": 51, "O": 28, "C": 14}}, {"branches": 2, "range_cm-1": [556, 565], "kinetic_energy_percent": {"O": 47, "N": 34, "C": 18}}, {"branches": 4, "range_cm-1": [676, 690], "kinetic_energy_percent": {"N": 51, "C": 42}}, {"branches": 2, "range_cm-1": [705, 713], "kinetic_energy_percent": {"C": 85}}, {"branches": 2, "range_cm-1": [741, 742], "kinetic_energy_percent": {"N": 99}}, {"branches": 2, "range_cm-1": [762, 765], "kinetic_energy_percent": {"C": 40, "N": 39, "H": 21}}, {"branches": 6, "range_cm-1": [803, 832], "kinetic_energy_percent": {"C": 40, "H": 28, "O": 25}}, {"branches": 2, "range_cm-1": [895, 905], "kinetic_energy_percent": {"H": 78, "C": 22}}, {"branches": 2, "range_cm-1": [973, 978], "kinetic_energy_percent": {"H": 69, "C": 30}}, {"branches": 2, "range_cm-1": [988, 996], "kinetic_energy_percent": {"H": 64, "C": 36}}, {"branches": 2, "range_cm-1": [1034, 1036], "kinetic_energy_percent": {"N": 96}}, {"branches": 2, "range_cm-1": [1058, 1063], "kinetic_energy_percent": {"C": 56, "N": 35}}, {"branches": 4, "range_cm-1": [1070, 1080], "kinetic_energy_percent": {"N": 73, "C": 19}}, {"branches": 2, "range_cm-1": [1103, 1113], "kinetic_energy_percent": {"H": 58, "C": 30, "N": 11}}, {"branches": 2, "range_cm-1": [1120, 1123], "kinetic_energy_percent": {"N": 80, "C": 13}}, {"branches": 2, "range_cm-1": [1137, 1141], "kinetic_energy_percent": {"C": 50, "H": 46}}, {"branches": 2, "range_cm-1": [1150, 1152], "kinetic_energy_percent": {"N": 98}}, {"branches": 4, "range_cm-1": [1219, 1244], "kinetic_energy_percent": {"N": 47, "H": 40, "C": 11}}, {"branches": 2, "range_cm-1": [1271, 1276], "kinetic_energy_percent": {"C": 57, "N": 40}}, {"branches": 4, "range_cm-1": [1341, 1356], "kinetic_energy_percent": {"H": 41, "C": 25, "N": 17, "O": 17}}, {"branches": 4, "range_cm-1": [1435, 1449], "kinetic_energy_percent": {"C": 53, "N": 25, "H": 21}}, {"branches": 4, "range_cm-1": [1489, 1500], "kinetic_energy_percent": {"C": 64, "H": 21, "N": 12}}, {"branches": 2, "range_cm-1": [1564, 1567], "kinetic_energy_percent": {"C": 50, "N": 46}}, {"branches": 4, "range_cm-1": [1611, 1646], "kinetic_energy_percent": {"C": 74, "O": 14}}, {"branches": 8, "range_cm-1": [3223, 3244], "kinetic_energy_percent": {"H": 91}}], "zero_point_energy_meV_per_atom": 172.0, "vibrational_free_energy_meV_per_atom": {"50 K": 172, "100 K": 170, "200 K": 164, "298 K": 153, "600 K": 99, "1000 K": -14}, "vibrational_entropy_J_per_K_mol_atoms": {"50 K": 1.5, "100 K": 4.0, "200 K": 8.5, "298 K": 12.3, "600 K": 22.0, "1000 K": 31.8}, "isochoric_heat_capacity_J_per_K_mol_atoms": {"50 K": 2.5, "100 K": 5.0, "200 K": 8.2, "298 K": 10.9, "600 K": 17.1, "1000 K": 20.8}, "isochoric_specific_heat_at_298_K_J_per_g_K": 0.807, "mean_on_site_force_constant_N_per_m": {"Cu": 209, "C": 836, "O": 413, "N": 610, "H": 236}, "rms_displacement_along_one_axis_at_298_K_Å": null, "rms_displacement_along_one_axis_at_0_K_Å": null, "rms_displacement_by_axis_at_298_K_Å": null}, "ground_state": {"method": "r²SCAN+rVV10", "program": "dft", "energy_above_hull_meV_per_atom": 302, "magnetic_order": "antiferromagnetic"}, "notes_on_the_results": {"notes": ["The mode of 16 cm⁻¹ at q = (0, 0, 1/2) is within the calculation's noise of zero, and so might be imaginary.", "The optical frequencies at Γ are without the shift of the longitudinal modes, which takes none above the highest.", "The zone's boundary is listed only where a wave doubles the cell. The softest mode there has 33% of its kinetic energy on N, 28% on C, 25% on Cu and 12% on O, and moves the atoms mostly along a. H moves furthest.", "A mode at Γ or on the zone's boundary is too soft, beside the calculation's noise, to be sure of its frequency or that it's real, so the displacements are unsettled and may be far off, and the sums at 50 to 200 K are less sure than the rest.", "The forces are those of its calculated antiferromagnetic order at 0 K."]}, "run_times": {"this_property": ["r²SCAN+rVV10 single point, 523 runs (spin-polarised): from 24 s (76 atoms, 32 k-points) to 4.2 min (152 atoms, 16 k-points) on 16 vCPUs, summing to 13 h.", "PBEsol+U single point, 2 runs (76 atoms, 12 k-points, spin-polarised): 36 to 59 s each on 4 vCPUs.", "PBEsol+U search for the lowest filling of the orbitals (76 atoms, 4 k-points, spin-polarised, light settings): 35 s on 4 vCPUs (Intel Xeon 6975P-C).", "PBEsol+U relaxation, 2 runs (76 atoms, spin-polarised): 37 s (48 k-points, 2 steps) and 76 s (12 k-points, 15 steps) on 16 vCPUs (AMD EPYC).", "PBEsol+U single point with band energies, 2 runs (76 atoms, 48 k-points, spin-polarised): 6 s (bands at 42 k-points) and 6 s (bands at 104 k-points) on one H100 GPU.", "PBEsol+U single point with band energies (76 atoms, 48 k-points, bands at 63 k-points, spin-polarised): 93 s on 16 vCPUs (AMD EPYC).", "PBEsol+U DFPT permittivity and Born charges with their ground state (76 atoms, 20 k-points, 24-point k-mesh for the field's response in a reduced basis, spin-polarised): 12 min on 32 vCPUs (AMD EPYC).", "phonopy, phonon spectrum and thermal properties from given force constants (38 atoms): 20 s on 4 vCPUs (AMD EPYC).", "phonopy, phonon density of states from given force constants (38 atoms): 8 s on 4 vCPUs (AMD EPYC).", "phonopy, phonon dispersion from given force constants (38 atoms): 3 s on 4 vCPUs (AMD EPYC).", "Together these used 211 vCPU-hours and 12 s of an H100."]}}